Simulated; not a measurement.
{"formula": "PbMoO4", "space_group": "I4_1/a", "property": "relaxed structure and ground state", "method": {"name": "RPBE", "program": "dft", "in_general": "The crystal is relaxed with density functional theory in a plane-wave PAW code, using RPBE, a GGA functional, with spin. DFT starts from a learned potential's guess (PET-MAD or PET-OMat) where that lies near the starting structure, and from the starting structure too where the guess goes far. A few collinear magnetic orders are tried wherever a moment survives, and the relaxation keeps the starting symmetry unless such an order lowers it. All this is at 0 K, for perfectly ordered crystals, without zero-point energy, spin–orbit coupling, a Hubbard U or long-range dispersion forces.", "caveats": ["Spin–orbit coupling, which is left out, may narrow this gap. In our tests on 186 insulators with lead, pooled over methods from PBE and r²SCAN to hybrids and G₀W₀, it took 0.3 eV off the gap in the median, and up to 1.4."]}, "structure": {"origin_choice": 2, "cell": {"a": 5.58, "c": 12.624}, "sites": [["Pb", "4a", 0, 0.25, 0.125], ["Mo", "4b", 0, 0.25, 0.625], ["O", "16f", 0.1297, 0.0153, 0.7031]], "relaxed_in": "RPBE", "starting_structure": "a measured one from the Crystallography Open Database", "before_relaxation": {"space_group": "I4_1/a", "origin_choice": 2, "cell": {"a": 5.431, "c": 12.106}, "sites": [["Pb", "4a", 0, 0.25, 0.125], ["Mo", "4b", 0, 0.25, 0.625], ["O", "16f", 0.1366, 0.0148, 0.7061]]}}, "values": {"volume_Å3_per_atom": 16.38, "density_g_per_cm3": 6.21, "formation_energy_eV_per_atom": -1.74, "band_gap_eV": 3.04, "least_direct_gap_eV": 3.11, "magnetic_order": "none"}, "measured": ["Measured at an unlisted temperature: a = 5.431 Å and c = 12.106 Å (Leciejewicz, Zeitschrift für Kristallographie 121, 158, 1965; COD 9008105). The relaxed volume is 10.1% larger. In the measured cell, the relaxed fractional coordinates put every atom within 0.06 Å of its measured place."], "notes_on_the_results": {"notes": ["Relaxed PbMoO₄: space group I4_1/a, 12 atoms in the primitive cell, 16.38 Å³ per atom, 6.21 g/cm³", "Neighbours: Pb has 8 O (4 at 2.72 and 4 at 2.73 Å) [PbO₈ triangular dodecahedron]. Mo has 4 O at 1.79 Å [MoO₄ tetrahedron]. O has 1 Mo at 1.79 Å and 2 Pb at 2.72 and 2.73 Å. The shortest Pb–Mo distance is 3.95 Å.", "Formation energy: −1.740 eV per atom, from fcc Pb (space group Fm-3m), bcc Mo (space group Im-3m) and O₂ molecules.", "Magnetism: no moments survive from a start with parallel spins.", "Band gap (RPBE): 3.04 eV, indirect, from a point near k = (0.36, 0.37, 0) to a point near k = (0.48, 0.04, 0). The least direct gap is 3.11 eV, at a point near k = (0.46, 0.04, 0). Spin–orbit coupling, which is left out, may narrow this gap. In our tests on 186 insulators with lead, pooled over methods from PBE and r²SCAN to hybrids and G₀W₀, it took 0.3 eV off the gap in the median, and up to 1.4. Here k is in the reciprocal axes of the conventional cell."]}, "run_times": {"this_calculation": ["RPBE single point (12 atoms, 75 k-points, spin-polarised): 9 s on 4 vCPUs (Intel Xeon).", "RPBE relaxation (12 atoms, 75 k-points, 13 steps): 70 s on 4 vCPUs (Intel Xeon).", "RPBE relaxation (12 atoms, 200 k-points, 2 steps): 12 s on 16 vCPUs (Intel Xeon).", "RPBE single point with band energies, 2 runs (12 atoms, 4×4×4 k-mesh): 4 s (bands at 21 k-points) and 13 s (bands at 46 k-points) on 4 vCPUs (Intel Xeon).", "Together these used 9.6 vCPU-minutes."]}}